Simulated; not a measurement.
{"formula": "KPb2Cl5", "space_group": "P2_1/c", "property": "the electronic and static permittivities, Born charges and optical vibrations at Γ", "method": {"name": "the dielectric response, starting from the crystal as relaxed in PBEsol", "program": "our DFT code", "run_in": "PBEsol", "as_run": ["Our DFT code calculated the response to a field and the vibrations at Γ by perturbation theory in PBEsol, for the relaxed crystal."], "by_quantity": ["birefringence: PBEsol, of the electrons alone, at long wavelengths; in size", "refractive index: PBEsol, of the electrons alone, at long wavelengths"], "in_general": "Perturbation theory gives the electronic permittivity and, except in most magnets, the Born charges. Where it can't take the ground state's functional, another stands in. Harmonic vibrations give the ions' part. Against measurements, r²SCAN's electronic permittivity was typically 5% off (HSE06's 2%), at worst 31% high or 66% low, and the top frequency 3%. Across 120 crystals, r²SCAN's static permittivity was typically 4% off below 20, and 21% above. Our DFT code gives the electrons' response and force constants. A repeat uses VASP. Our own scripts take slopes where runs give only forces or Berry phases, impose symmetry and sum rules, find the modes, and apply Gonze and Lee's formulas."}, "notes": ["Our DFT code calculated the response to a field and the vibrations at Γ by perturbation theory in PBEsol, for the relaxed crystal."], "values": {"electronic_permittivity": 4.28, "static_permittivity": 21.6, "refractive_index": 2.07, "birefringence": 0.056, "lowest_optical_vibration_at_Γ_in_cm⁻¹": 30, "highest_vibration_at_Γ_without_the_longitudinal_shift_in_cm⁻¹": 213, "highest_vibration_at_Γ_with_the_longitudinal_shift_in_cm⁻¹": 223}, "structure": {"cell": {"a": 8.773, "b": 7.854, "c": 12.451, "beta": 89.96}, "sites": [["K", "4e", 0.0089, 0.0461, 0.3292], ["Pb", "4e", 0.2469, 0.5684, 0.4939], ["Pb", "4e", 0.5061, 0.0111, 0.3235], ["Cl", "4e", 0.0402, 0.174, 0.0867], ["Cl", "4e", 0.2669, 0.6915, 0.7201], ["Cl", "4e", 0.275, 0.1588, 0.8136], ["Cl", "4e", 0.2771, 0.5423, 0.9982], ["Cl", "4e", 0.4573, 0.165, 0.1006]], "relaxed_in": "PBEsol", "starting_structure": "a measured one from the Crystallography Open Database"}, "notes_on_the_results": {"notes": ["Electronic permittivity ε∞, with the ions held: 4.30 along b, and from 4.16 to 4.39 in the plane of a and c, with a mean of 4.28. Well below the gap and above the vibrations, the mean gives a refractive index of 2.070, and the birefringence is 0.056.", "Born charges in e, as means over directions, with their range over an element's sites: K +1.36, Pb +3.33 to +3.44, Cl −1.79 to −1.54.", "Static permittivity, with the ions free and the cell held: 24.7 along b, and from 16.4 to 23.9 in the plane of a and c, with a mean of 21.6. Of the 17.4 that the ions add to the mean, 3.62 comes from the vibration at 80 cm⁻¹ (kinetic energy 68% Cl, 19% Pb and 13% K), 1.77 from that at 87 cm⁻¹ (69% Cl and 23% K) and 1.70 from that at 43 cm⁻¹ (55% Pb, 23% K and 22% Cl). The lowest vibration that adds 0.1 or more is at 33 cm⁻¹ (77% Pb and 18% Cl), and adds 0.40. The polar vibrations' mean frequency, weighted by what each adds and taken over inverse squares, is 68 cm⁻¹.", "Optical vibrations at Γ, without the longitudinal shift, run from 30 to 213 cm⁻¹, and number 93. The lowest one's kinetic energy is 92% Pb, and the highest one's 99% Cl. With the field that a long polar wave brings, the highest frequency in any direction is 223 cm⁻¹, and that vibration's kinetic energy is 87% Cl."]}, "run_times": {"this_calculation": ["Our DFT code, PBEsol DFPT Γ-point phonons, permittivity and Born charges with their ground state (32 atoms, 18 k-points, 96-point k-mesh for the field's response in a reduced basis): 17 min on 16 vCPUs (AMD EPYC)."]}}